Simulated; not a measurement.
{"guest": "Si", "face": "Ni(100)", "about": "Si in place of Ni, from the face inwards. That bears on whether it gathers at the face of a growing film of Ni, or is buried in it.", "method": "Plane-wave PAW DFT in VASP 6.6.1, with its usual datasets at 450 eV. rev-vdW-DF2 made the structures, from the proposals of the learned potential PET-MAD. RPBE, BEEF-vdW and r²SCAN+rVV10 are single points on those, with all lengths scaled to each one's own lattice. The face is an ideal one, in a small cell with no other defect, and energies are electronic unless they say otherwise. The slab is Ni63, 10.4 Å thick with its lowest 18 atoms held, in a cell of 0.55 nm² by 24 Å. Its k-mesh is 3×3 for structures and 5×5 for energies, which are extrapolated from a Gaussian smearing of 0.2 eV, and have a dipole correction. The slab is a ferromagnet in every run, and rev-vdW-DF2's nonlocal term has its form for spin. Against rev-vdW-DF2's, lengths are +1.8% in RPBE, +1.2% in BEEF-vdW, -0.6% in r²SCAN+rVV10. The guest is counted from solid Si, and the atom that it replaces from ferromagnetic solid Ni.", "search": "One Ni atom was replaced in each of 4 of its planes. At each site, PET-MAD relaxed 32 starts up to 1.5 Å off the site, and DFT the lowest one or two that stayed within 2.4 Å of it and left the other atoms on theirs. Any structure in which whole planes of the film had slid was set aside, even if lower, since these values are for the unfaulted film. The guest may be lower between the atoms, on top of the face, or where a neighbour has filled the site, none of which is sought here, and nor is any barrier.", "known_errors": ["Our check against measurements, mostly quoted ones, had only lone atoms in pure metals, with no halogen and only two on a lattice site. It added the interstitials' zero-point energies. For the deepest H's energy against the enthalpy of solution in the bulk, in 14 cases (H), rev-vdW-DF2 was off by a mean 0.11 eV (24% of their mean size), and by 21% in the changes between them, which met our mark. The first figure is 42% in RPBE, 52% in BEEF-vdW and 23% in r²SCAN+rVV10. For the face's state against the deepest, beside the enthalpy of segregation, in 15 cases (C, S, Si and H), rev-vdW-DF2 was off by a mean 0.29 eV (23% of their mean size), and by 56% in the changes between them, which missed our mark. The first figure is 25% in RPBE, 25% in BEEF-vdW and 30% in r²SCAN+rVV10. Those on a lattice site were off by 0.70 eV (50%) and 0.75 eV (79%), against measurements that we had marked beforehand as weak.", "In random samples, the differences between a case's states and tops moved by a mean 0.01 eV (1% of their mean size) and at most 0.10 eV, in 174 cases, with two more k-points each way in rev-vdW-DF2. Lone atoms' formation energies then moved by a mean 0.01 eV (1% of their mean size) and at most 0.14 eV, in 171 cases. The Bader charges' grid wasn't tested.", "Our DFT code, a second code with its own datasets, differed on the energies between states and tops by a mean 0.02 eV (1% of their mean size) and at most 0.14 eV, in 122 cases, and in r²SCAN+rVV10 by a mean 0.02 eV (1% of their mean size) and at most 0.15 eV, in 122 cases. It didn't repeat the formation energies.", "On lattice sites, a larger slab moved those differences in rev-vdW-DF2 by a mean 0.11 eV (13% of their mean size) and at most 0.53 eV, in 18 cases, and the formation energies by a mean 0.09 eV (5% of their mean size) and at most 0.59 eV, in 20 cases.", "Between the atoms, a larger slab moved those differences in rev-vdW-DF2 by a mean 0.08 eV (4% of their mean size) and at most 0.37 eV, in 9 cases, and the formation energies by a mean 0.05 eV (4% of their mean size) and at most 0.20 eV, in 9 cases.", "With three times the starts, on the same potential, 1 of 119 states and 1 of 15 tops were new or over 0.05 eV lower."], "sites": [{"site_under_the_outermost_atoms_Å": 0.0, "the_guest_lies": "in the site", "formation_energy_eV": {"rev-vdW-DF2": -1.8, "RPBE": -1.65, "BEEF-vdW": -1.62, "r²SCAN+rVV10": -1.81, "range": "0.19 eV, 11% of their mean size", "signs": "agree"}, "energy_over_that_at_5.2_Å_eV": {"rev-vdW-DF2": -0.21, "RPBE": -0.15, "BEEF-vdW": -0.1, "r²SCAN+rVV10": -0.25, "range": "0.15 eV, 85% of their mean size", "signs": "agree"}, "in_rev-vdW-DF2": {"move_off_the_site_Å": 0.05, "height_over_the_clean_face's_outermost_atoms_Å": -0.05, "nearest_neighbours_Å": {"Ni": [2.41, 2.41, 2.41, 2.41, 2.41, 2.41, 2.41, 2.41]}, "bader_charge_e": 0.35, "largest_move_of_a_film_atom_Å": 0.07, "change_of_the_cell's_moment_μB": -2.4, "it_and_its_neighbours_Å": "Si 0.00 0.00 -0.05; Ni 1.24 1.24 -1.71; Ni 1.24 -1.24 -1.71; Ni 0.00 -2.41 0.03; Ni 0.00 2.41 0.03; Ni -2.41 0.00 0.03; Ni 2.41 0.00 0.03; Ni -1.24 1.24 -1.71; Ni -1.24 -1.24 -1.71"}}, {"site_under_the_outermost_atoms_Å": 1.7, "the_guest_lies": "in the site", "formation_energy_eV": {"rev-vdW-DF2": -1.57, "RPBE": -1.48, "BEEF-vdW": -1.5, "r²SCAN+rVV10": -1.49, "range": "0.09 eV, 6% of their mean size", "signs": "agree"}, "energy_over_that_at_5.2_Å_eV": {"rev-vdW-DF2": 0.03, "RPBE": 0.02, "BEEF-vdW": 0.02, "r²SCAN+rVV10": 0.07, "range": "0.05 eV, of values near zero", "signs": "too near zero to tell"}, "in_rev-vdW-DF2": {"move_off_the_site_Å": 0.01, "height_over_the_clean_face's_outermost_atoms_Å": -1.7, "nearest_neighbours_Å": {"Ni": [2.41, 2.41, 2.41, 2.41, 2.46, 2.46, 2.46, 2.46, 2.46, 2.46, 2.46, 2.46]}, "bader_charge_e": 0.55, "largest_move_of_a_film_atom_Å": 0.02, "change_of_the_cell's_moment_μB": -3.0, "it_and_its_neighbours_Å": "Si 0.00 0.00 -1.70; Ni -1.22 -1.22 -0.02; Ni 1.22 1.22 -0.02; Ni 1.22 -1.22 -0.01; Ni -1.22 1.22 -0.01; Ni 1.23 1.23 -3.44; Ni 1.23 -1.23 -3.44; Ni -1.23 1.23 -3.44; Ni -1.23 -1.23 -3.44; Ni 0.00 -2.46 -1.70; Ni 2.46 0.00 -1.70; Ni -2.46 0.00 -1.70; Ni 0.00 2.46 -1.70"}}, {"site_under_the_outermost_atoms_Å": 3.4, "the_guest_lies": "in the site", "formation_energy_eV": {"rev-vdW-DF2": -1.57, "RPBE": -1.47, "BEEF-vdW": -1.49, "r²SCAN+rVV10": -1.49, "range": "0.10 eV, 7% of their mean size", "signs": "agree"}, "energy_over_that_at_5.2_Å_eV": {"rev-vdW-DF2": 0.03, "RPBE": 0.03, "BEEF-vdW": 0.03, "r²SCAN+rVV10": 0.07, "range": "0.04 eV, of values near zero", "signs": "too near zero to tell"}, "in_rev-vdW-DF2": {"move_off_the_site_Å": 0.01, "height_over_the_clean_face's_outermost_atoms_Å": -3.46, "nearest_neighbours_Å": {"Ni": [2.45, 2.45, 2.45, 2.45, 2.46, 2.46, 2.46, 2.46, 2.48, 2.48, 2.48, 2.48]}, "bader_charge_e": 0.47, "largest_move_of_a_film_atom_Å": 0.02, "change_of_the_cell's_moment_μB": -2.8, "it_and_its_neighbours_Å": "Si 0.00 0.00 -3.46; Ni 2.45 0.00 -3.45; Ni 0.00 2.45 -3.45; Ni 0.00 -2.45 -3.45; Ni -2.45 0.00 -3.45; Ni 1.23 1.23 -5.19; Ni 1.23 -1.23 -5.19; Ni -1.23 1.23 -5.19; Ni -1.23 -1.23 -5.19; Ni 1.23 1.23 -1.69; Ni 1.23 -1.23 -1.69; Ni -1.23 1.23 -1.69; Ni -1.23 -1.23 -1.69"}}, {"site_under_the_outermost_atoms_Å": 5.2, "the_guest_lies": "in the site", "formation_energy_eV": {"rev-vdW-DF2": -1.6, "RPBE": -1.5, "BEEF-vdW": -1.52, "r²SCAN+rVV10": -1.56, "range": "0.10 eV, 6% of their mean size", "signs": "agree"}, "in_rev-vdW-DF2": {"move_off_the_site_Å": 0.0, "height_over_the_clean_face's_outermost_atoms_Å": -5.2, "nearest_neighbours_Å": {"Ni": [2.45, 2.46, 2.46, 2.46, 2.46, 2.46, 2.46, 2.46, 2.46, 2.46, 2.46, 2.46]}, "bader_charge_e": 0.48, "largest_move_of_a_film_atom_Å": 0.01, "change_of_the_cell's_moment_μB": -2.7, "it_and_its_neighbours_Å": "Si 0.00 0.00 -5.20; Ni 2.45 0.00 -5.20; Ni 0.00 2.46 -5.20; Ni 0.00 -2.46 -5.20; Ni -2.46 0.00 -5.20; Ni 1.23 -1.23 -3.45; Ni 1.23 1.23 -3.45; Ni -1.23 -1.23 -3.45; Ni -1.23 1.23 -3.45; Ni 1.23 -1.23 -6.94; Ni 1.23 1.23 -6.94; Ni -1.23 1.23 -6.94; Ni -1.23 -1.23 -6.94"}}], "run_times": ["rev-vdW-DF2 single points on a crystal at several volumes in VASP, 2 runs (1 to 2 atoms): 356 to 395 s each on 16 vCPUs (AMD EPYC).", "RPBE single points on a crystal at several volumes in VASP, 2 runs (1 to 2 atoms): 23 to 41 s each on 16 vCPUs (AMD EPYC).", "BEEF-vdW single points on a crystal at several volumes in VASP, 2 runs (1 to 2 atoms): 380 to 395 s each on 16 vCPUs (AMD EPYC).", "r²SCAN+rVV10 single points on a crystal at several volumes in VASP, 2 runs (1 to 2 atoms): 106 to 367 s each on 16 vCPUs (AMD EPYC).", "a search with the learned potential PET-MAD, 5 runs (63 atoms): 56 to 79 s each on 16 vCPUs (AMD EPYC, Intel Xeon).", "rev-vdW-DF2 relaxation of a slab in VASP, with the learned potential PET-MAD choosing the steps, 6 runs (63 atoms): 1,938 to 3,618 s each on 16 vCPUs (AMD EPYC, Intel Xeon).", "rev-vdW-DF2 single point on a slab in VASP, with Bader's charges by critic2, 5 runs (63 atoms): 2,759 to 4,047 s each on 16 vCPUs (AMD EPYC, Intel Xeon).", "RPBE, BEEF-vdW and r²SCAN+rVV10 single points on a slab in VASP, 5 runs (63 atoms): 10,242 to 16,051 s each on 16 vCPUs (AMD EPYC, Intel Xeon)."]}